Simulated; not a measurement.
{"formula": "La2Pt3AuZn4", "space_group": "P-4m2", "property": "orbital make-up of the electronic states", "method": {"name": "r²SCAN, with Löwdin's projections of the states", "program": "our DFT code", "known_error": "In our tests on 61 crystals, our DFT code and VASP agreed within 0.05 eV on a centre and 1 point on a share nine times in ten, but another choice of orbitals often changes a share by 10 to 60% of itself, and typically moves a centre by 0.1 eV, or by 0.3 for an early metal's d and 0.7 for a metal's p."}, "notes": ["Our DFT code projects the states on free atoms' orbitals, made orthogonal by Löwdin's method, and our own script averages over energy, so counts and shares are approximate.", "A shell's centre is the mean energy of the middle 80% of its filled states, over all its element's atoms, and its marks are the means around their 10% and 90% points. Its count includes its share of the bonds, so a formally empty shell has one too.", "In our tests against measurement (in arXiv:1505.05245 and arXiv:2007.11150), r²SCAN put the d states of Zn and Cd 1.6 to 3.2 eV too high.", "Energies are from the Fermi level, and states are counted down to −12 eV, or −17 for La 5d and Zn 3d. A shell may have gaps between its marks, so its centre is a mean and needn't be a level. Weight in a distant band can pull a mark far out, and the centre too.", "Densities of states are of both spins, and are converged to about 5%, except beside narrow peaks and in dips. Those at the Fermi level are averaged over about 0.1 eV, so beside a steep edge they take in its tail.", "The d shell of La is wide enough to take in part of the neighbours' states, so its weight in the filled states and at the Fermi level can be too high.", "The f shell of La is empty in the free atom, so its count is mixed in from other states, and its weight in the filled states and at the Fermi level depends much on the projection.", "These states are calculated without spin–orbit coupling, which would split Au 5d and Pt 5d."], "caution": "Some of these results are doubtful; see the notes after them.", "values": {"filled_shells": {"La 5d": {"electrons_per_atom": 2.3, "centre_eV": -2.82, "lower_mark_eV": -6.4, "upper_mark_eV": -0.3}, "La 4f": {"electrons_per_atom": 0.2, "centre_eV": -2.19, "lower_mark_eV": -5.2, "upper_mark_eV": -0.2}, "Pt 5d": {"electrons_per_atom": 9.2, "centre_eV": -3.3, "lower_mark_eV": -5.3, "upper_mark_eV": -2.2}, "Au 5d": {"electrons_per_atom": 9.7, "centre_eV": -5.05, "lower_mark_eV": -6.9, "upper_mark_eV": -3.3}, "Zn 3d": {"electrons_per_atom": 10.0, "centre_eV": -7.44, "lower_mark_eV": -7.7, "upper_mark_eV": -6.7}}, "states_at_the_fermi_level_per_eV_per_atom": 0.51, "mean_states_per_eV_per_atom_in_ranges_from_the_fermi_level": {"−1.5 to 0 eV": 0.35, "−0.3 to 0 eV": 0.5, "0 to 0.3 eV": 0.6, "0 to 1.5 eV": 0.62}, "shares_at_the_fermi_level_percent": {"La 5d": 35, "Pt 5d": 14, "La 4f": 5, "Au 5d": 2, "Zn 3d": 1, "the rest": 43}, "states_at_the_fermi_level_per_eV_per_atom_of_its_element": {"La 5d": 0.9, "La 4f": 0.12, "Pt 5d": 0.25, "Au 5d": 0.11, "Zn 3d": 0.01}}, "structure": {"cell": {"a": 4.29, "c": 10.639}, "sites": [["La", "2g", 0, 0.5, 0.2504], ["Pt", "1a", 0, 0, 0], ["Pt", "2g", 0, 0.5, 0.6337], ["Au", "1b", 0.5, 0.5, 0], ["Zn", "1c", 0.5, 0.5, 0.5], ["Zn", "1d", 0, 0, 0.5], ["Zn", "2g", 0, 0.5, 0.869]], "relaxed_in": "r²SCAN", "starting_structure": "a calculated one from the Alexandria database"}, "ground_state": {"method": "r²SCAN", "program": "our DFT code", "energy_above_hull_meV_per_atom": 38, "magnetic_order": "none"}, "notes_on_the_results": {"notes": ["Within 1.5 eV of the Fermi level the density of states, per eV and atom and averaged over about 0.1 eV, is highest (0.76) at +0.45 eV. Within 1.5 eV of the Fermi level it is lowest (0.18) at −0.95 eV.", "The rest of the states lies in shells that aren't named, such as most elements' outer s, or in no orbital, as between the atoms. At the Fermi level it is so large that the named shells are a poor description. Most metals' empty p shells aren't projected on, so their neighbours' counts and shares take in part of that weight."]}, "run_times": {"this_property": ["Our DFT code, r²SCAN single point with density of states (10 atoms, 256 k-points, 1,575-point k-mesh for the density of states): 37 s on 16 vCPUs (AMD EPYC)."]}}